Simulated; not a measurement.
{"formula": "CrPd12Zn3", "space_group": "P4/mmm", "property": "relaxed structure and formation energy", "method": {"name": "r²SCAN", "program": "dft", "known_error": "On magnetic metals in our tests, it missed measured formation enthalpies by 0.08 eV per atom and volumes by 2% on average. Its competing phases and elements may have used any of our builds. Put on one zero, their energies agreed within 0.13 meV per atom in nine of ten, but about one magnetic run in fifty ended in another state."}, "notes": ["A learned potential took the relaxation's first steps, and DFT finished it. No distortion of lower symmetry was looked for, except any that an order of spins or orbitals brings, so the crystal may be unstable against one.", "The hull is built from a list of measured and predicted phases of these elements, in the same method. Most of those were relaxed by a learned potential and then loosely by DFT, which in a few left the potential's cell as it was.", "In our tests the cohesive energies of 22 transition metals missed by 0.4 eV per atom on average, and a compound carries its elements' errors in proportion.", "The states at the Fermi level are averaged over about 0.1 eV.", "A label such as Pd1 counts that element's sites, in the structure's order.", "Our list of phases has no other structure of this formula, so none was compared.", "r²SCAN puts the magnetic metals Cr, Fe and Co too low in energy beside many of their compounds, so one that has been made can seem unstable, most of all where that element is among its competing phases. In our tests, the formation energies of CoSb, Co₂P, Zr₂Co, HfCo₂, FeGe, FeSi and Cr₃Si lay about 0.1 to 0.2 eV per atom above measured ones, but those of Pt's alloys with Cr or Fe (CrPt₃, FePt, FePt₃ and Fe₃Pt) lay about as far below.", "r²SCAN can give a metal moments that are too large, or that the real one lacks, and can choose the wrong order."], "values": {"formation_energy_eV_per_atom": -0.281, "energy_above_hull_meV_per_atom": 32, "cohesive_energy_eV_per_atom": 3.85, "band_gap_eV": 0.0, "states_at_fermi_level_per_eV_per_atom": 1.03, "unenhanced_sommerfeld_coefficient_mJ_per_K2_per_mol_of_atoms": 2.42, "density_g_per_cm3": 10.86, "volume_Å3_per_atom": 14.57, "magnetic_order": "antiferromagnetic", "kind_of_order_is_decided_in_this_method": true, "net_moment_μB_per_formula_unit": 0.0, "dimensions_of_bonding": 3, "is_polar": false, "nearest_neighbours_Å": {"Cr–Pd": 2.73, "Pd–Pd": 2.73, "Pd–Zn": 2.73}, "neighbours": {"Cr": "12 Pd (4 at 2.73 and 8 at 2.75 Å) [cuboctahedron]", "Pd1": "4 Cr at 2.73 Å and 8 Pd at 2.75 Å [cuboctahedron]", "Pd2, Pd3 and Pd5": "4 Zn at 2.73 to 2.74 Å and 8 Pd at 2.73 to 2.75 Å [cuboctahedron]", "Pd4": "8 Pd (4 at 2.73, 2 at 2.74 and 2 at 2.75 Å), 2 Cr at 2.75 Å and 2 Zn at 2.76 Å [cuboctahedron]", "Zn1 and Zn2": "12 Pd at 2.73 to 2.76 Å [cuboctahedron]"}, "shortest_distances_of_other_pairs_Å": {"Zn–Zn": 3.87, "Cr–Cr": 3.87, "Cr–Zn": 3.93}, "lowest_mixture_of_other_formulas": [{"formula": "Pd2Zn", "space_group": "Pnma", "share_of_atoms": 0.562, "formation_energy_eV_per_atom": -0.48, "structure_is_from": "the Materials Project"}, {"formula": "CrPd8", "space_group": "I4/mmm", "share_of_atoms": 0.338, "formation_energy_eV_per_atom": -0.078, "structure_is_from": "OQMD"}, {"formula": "CrPd3", "space_group": "Pm-3m", "share_of_atoms": 0.1, "formation_energy_eV_per_atom": -0.161, "structure_is_from": "the Materials Project"}], "energy_above_that_mixture_meV_per_atom": 32}, "structure": {"cell": {"a": 3.867, "c": 15.585}, "sites": [["Cr", "1a", 0, 0, 0], ["Pd", "1c", 0.5, 0.5, 0], ["Pd", "1d", 0.5, 0.5, 0.5], ["Pd", "2h", 0.5, 0.5, 0.2497], ["Pd", "4i", 0, 0.5, 0.1253], ["Pd", "4i", 0, 0.5, 0.3753], ["Zn", "1b", 0, 0, 0.5], ["Zn", "2g", 0, 0, 0.2519]], "relaxed_in": "r²SCAN", "before_relaxation": {"source": "a calculated one from the Alexandria database", "space_group": "P4/mmm", "cell": {"a": 3.903, "c": 15.712}, "sites": [["Cr", "1a", 0, 0, 0], ["Pd", "1c", 0.5, 0.5, 0], ["Pd", "1d", 0.5, 0.5, 0.5], ["Pd", "2h", 0.5, 0.5, 0.2485], ["Pd", "4i", 0, 0.5, 0.1233], ["Pd", "4i", 0, 0.5, 0.3749], ["Zn", "1b", 0, 0, 0.5], ["Zn", "2g", 0, 0, 0.2514]]}}, "notes_on_the_results": {"notes": ["The formation energy is relative to antiferromagnetic bcc Cr, fcc Pd (ferromagnetic in r²SCAN, unlike the real metal; the moments lower that metal by about 10 meV per Pd atom) and hcp Zn."]}, "run_times": {"relaxation_and_ground_state": ["The learned potential PET-OMat, first guess at the structure, which DFT may not use (16 atoms): 7 s on 4 vCPUs (AMD EPYC).", "r²SCAN single point, 3 runs (16 atoms, spin-polarised): from 30 s (200 k-points, light settings) to 1.7 min (36 k-points) on 4 vCPUs (Intel Xeon), summing to 3.3 min.", "r²SCAN single point, 8 runs (spin-polarised): from 18 s (32 atoms, 100 k-points, light settings) to 81 s (16 atoms, 864 k-points) on 16 vCPUs, summing to 5.7 min.", "r²SCAN relaxation (16 atoms, 196 k-points, spin-polarised, 5 steps): 26 s on 16 vCPUs (Intel Xeon).", "r²SCAN single point with band energies (32 atoms, 384 k-points, bands at 69 k-points, spin-polarised): 70 s on 16 vCPUs (AMD EPYC).", "Together these used 2.2 vCPU-hours."]}}